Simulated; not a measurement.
{"formula": "Mg5ZnGa", "space_group": "P4/mmm", "property": "Bader charges", "method": {"name": "r²SCAN, with Bader's analysis of the density", "program": "our DFT code", "known_error": "In our tests on over 100 crystals, our DFT code's and VASP's mean charges of an element differed by 0.01 e in the median, and by about 0.3 e at most, in perchlorates, where our DFT code's match a calculation with all the electrons."}, "notes": ["Sites are numbered by element in the order of the structure's list, and are given only where an element's atoms differ by 0.05 e or more.", "A Bader charge is not an oxidation state: in a salt it's usually smaller, and in an alloy it also counts how the atoms share the space.", "Our own script averages the atoms' charges, and gives any maximum of the density on a bond between two like atoms of a non-metal or metalloid to those atoms.", "Electrons between the atoms, as in an electride, count as an atom's unless the density has a maximum there."], "structure": {"cell": {"a": 4.466, "c": 7.365}, "sites": [["Mg", "1a", 0, 0, 0], ["Mg", "4i", 0, 0.5, 0.2836], ["Zn", "1d", 0.5, 0.5, 0.5], ["Ga", "1c", 0.5, 0.5, 0]], "relaxed_in": "r²SCAN", "starting_structure": "a calculated one from the Alexandria database"}, "values": {"mean_charges_e": {"Mg": 1.05, "Zn": -2.76, "Ga": -2.47}, "charges_of_unlike_sites_e": {"Mg1": -0.13, "Mg2": 1.34}, "mean_basin_volumes_Å3": {"Mg": 12.1, "Zn": 43.8, "Ga": 42.4}}, "ground_state": {"method": "r²SCAN", "program": "our DFT code", "energy_above_hull_meV_per_atom": 101, "magnetic_order": "none"}, "run_times": {"this_property": ["Our DFT code, r²SCAN single point with Bader charges (7 atoms, 576 k-points): 27 s on 4 vCPUs (Intel Xeon)."]}}